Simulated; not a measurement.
{"guest": "Cl", "face": "ScSi(010)", "about": "Cl on the face and between the atoms under it. That bears on whether it gathers at the face of a growing film of ScSi, or is buried in it. The face was cut from the crystal with a = 3.98, b = 9.87, c = 3.66 Å, with Sc outermost.", "coverage": "1 Cl atom in the cell, or 1.7 on each nm²", "method": "Plane-wave PAW DFT in VASP 6.6.1, with its usual datasets at 450 eV. rev-vdW-DF2 made the structures, from the proposals of the learned potential PET-MAD. RPBE, BEEF-vdW and r²SCAN+rVV10 are single points on those, with all lengths scaled to each one's own lattice. The face is an ideal one, in a small cell with no other defect, and energies are electronic unless they say otherwise. The slab is Sc24Si24, 12.5 Å thick with its lowest 16 atoms held, in a cell of 0.58 nm² by 26.1 Å. Its k-mesh is 3×3 for structures and 4×4 shifted for energies, which are extrapolated from a Gaussian smearing of 0.2 eV, and have a dipole correction. The slab's runs have no spin, and each state was tested for a magnet from one start in rev-vdW-DF2. Against rev-vdW-DF2's, lengths are +1.2% in RPBE, +0.1% in BEEF-vdW, +0.2% in r²SCAN+rVV10. A depth is measured from the surface that a ball of radius 4 Å traces as it rolls over the film's nuclei. An atom is on the face where that is negative, shallow down to 2.15 Å, and deep from there to 4.3 Å.", "search": "PET-MAD relaxed 97 starts of the atom, on the face and under it, and found 6 minima that leave the other atoms on their sites. DFT relaxed the lowest few of each zone. A zone's state is the lowest that ended there. Any structure in which whole planes of the film had slid was set aside, even if lower, since these values are for the unfaulted film. PET-MAD then tried 28 bands between near minima, and 48 pushes of the atom. A top is the highest saddle that DFT converged on the lowest route that was found between two states, and was followed down on both sides. A route may begin at any site on the face whose depth is less than −0.8 Å, since moves along the face are taken to be easier. A lower state or route may exist, and a hop this near the face needn't have the bulk's barrier.", "known_errors": ["Our check against measurements, mostly quoted ones, had only lone atoms in pure metals, with no halogen and only two on a lattice site. It added the interstitials' zero-point energies. For the deepest H's energy against the enthalpy of solution in the bulk, in 14 cases (H), rev-vdW-DF2 was off by a mean 0.11 eV (24% of their mean size), and by 21% in the changes between them, which met our mark. The first figure is 42% in RPBE, 52% in BEEF-vdW and 23% in r²SCAN+rVV10. For the face's state against the deepest, beside the enthalpy of segregation, in 15 cases (C, S, Si and H), rev-vdW-DF2 was off by a mean 0.29 eV (23% of their mean size), and by 56% in the changes between them, which missed our mark. The first figure is 25% in RPBE, 25% in BEEF-vdW and 30% in r²SCAN+rVV10. Those on a lattice site were off by 0.70 eV (50%) and 0.75 eV (79%), against measurements that we had marked beforehand as weak.", "For the barriers against measured ones, most of which are of diffusion in the bulk and were set beside the inner hop's, in 15 cases (C, H, N and O), rev-vdW-DF2 was off by a mean 0.24 eV (18% of their mean size), and by 34% in the changes between them, which missed our mark. The first figure is 17% in RPBE, 19% in BEEF-vdW and 19% in r²SCAN+rVV10.", "In random samples, the differences between a case's states and tops moved by a mean 0.01 eV (1% of their mean size) and at most 0.10 eV, in 174 cases, with two more k-points each way in rev-vdW-DF2. Lone atoms' formation energies then moved by a mean 0.01 eV (1% of their mean size) and at most 0.14 eV, in 171 cases. The Bader charges' grid wasn't tested.", "Our DFT code, a second code with its own datasets, differed on the energies between states and tops by a mean 0.02 eV (1% of their mean size) and at most 0.14 eV, in 122 cases, and in r²SCAN+rVV10 by a mean 0.02 eV (1% of their mean size) and at most 0.15 eV, in 122 cases. It didn't repeat the formation energies.", "On lattice sites, a larger slab moved those differences in rev-vdW-DF2 by a mean 0.11 eV (13% of their mean size) and at most 0.53 eV, in 18 cases, and the formation energies by a mean 0.09 eV (5% of their mean size) and at most 0.59 eV, in 20 cases.", "Between the atoms, a larger slab moved those differences in rev-vdW-DF2 by a mean 0.08 eV (4% of their mean size) and at most 0.37 eV, in 9 cases, and the formation energies by a mean 0.05 eV (4% of their mean size) and at most 0.20 eV, in 9 cases.", "With three times the starts, on the same potential, 1 of 119 states and 1 of 15 tops were new or over 0.05 eV lower."], "states": {"on the face": {"formation_energy_eV": {"from": "HCl less ½ H2, in the gas", "rev-vdW-DF2": -2.47, "RPBE": -2.14, "BEEF-vdW": -2.41, "r²SCAN+rVV10": -2.6, "range": "0.46 eV, 19% of their mean size", "signs": "agree"}, "in_rev-vdW-DF2": {"depth_Å": -2.36, "height_over_the_clean_face's_outermost_atoms_Å": 2.17, "nearest_neighbours_Å": {"Sc": [2.63, 2.63]}, "bader_charge_e": -0.76, "largest_move_of_a_film_atom_Å": 0.22, "strain_energy_of_the_film_without_its_guests_on_the_structures_mesh_eV": 0.32, "wavenumbers_cm-1": "75 89 203", "it_and_its_neighbours_Å": "Cl 0.00 0.00 2.17; Sc 0.00 -1.70 0.17; Sc 0.00 1.70 0.17"}}, "shallow": "No minimum was found that leaves the other atoms on their sites. DFT's starts there ended 1 with one of the film's atoms moved by over 1.5 Å and 1 deep. The lowest structure at that depth, with one of the film's atoms moved by over 1.5 Å, lies +4.97 eV from the state on the face, in rev-vdW-DF2 on the structures' mesh.", "deep": {"formation_energy_eV": {"from": "HCl less ½ H2, in the gas", "rev-vdW-DF2": 1.69, "RPBE": 2.37, "BEEF-vdW": 2.15, "r²SCAN+rVV10": 1.88, "range": "0.68 eV, 34% of their mean size", "signs": "agree"}, "energy_over_that_on_the_face_eV": {"rev-vdW-DF2": 4.17, "RPBE": 4.51, "BEEF-vdW": 4.56, "r²SCAN+rVV10": 4.48, "range": "0.39 eV, 9% of their mean size", "signs": "agree"}, "in_rev-vdW-DF2": {"depth_Å": 3.68, "height_over_the_clean_face's_outermost_atoms_Å": -3.78, "nearest_neighbours_Å": {"Sc": [2.38, 2.38, 2.38, 2.38], "Si": [2.61, 2.61, 2.87, 2.87]}, "bader_charge_e": -0.99, "largest_move_of_a_film_atom_Å": 0.3, "strain_energy_of_the_film_without_its_guests_on_the_structures_mesh_eV": 1.31, "wavenumbers_cm-1": "315 319 337", "it_and_its_neighbours_Å": "Cl 0.00 0.00 -3.78; Sc 0.00 1.92 -2.38; Sc 0.00 -1.92 -2.38; Sc -2.16 0.00 -4.78; Sc 2.16 0.00 -4.78; Si 0.00 1.96 -5.50; Si 0.00 -1.96 -5.50; Si 2.07 0.00 -1.79; Si -2.07 0.00 -1.79"}}}, "barriers": {"rates": "By transition-state theory for one atom, at kT/h over the highest in free energy of the top and the two states, with no tunnelling or count of equivalent paths. Only that atom vibrates, harmonically and as in rev-vdW-DF2, with modes under 50 cm⁻¹ raised to that. At a top it has the two modes across its own motion.", "°C": [200, 300, 400], "from the face to the deep state": {"route": "PET-MAD's route has 5 saddles, of which DFT tried the highest 3.", "inward": {"barrier_eV": {"rev-vdW-DF2": 5.72, "RPBE": 5.83, "BEEF-vdW": 5.9, "r²SCAN+rVV10": 6.15, "range": "0.43 eV, 7% of their mean size"}, "rev-vdW-DF2_zero_point_change_to_the_top_eV": 0.0, "rev-vdW-DF2_prefactor_at_300_°C_per_s": "1.1e+12", "log10_rate_constant_per_s": {"rev-vdW-DF2": [-48.9, -38.2, -30.8], "RPBE": [-50.1, -39.2, -31.6], "BEEF-vdW": [-50.8, -39.9, -32.2], "r²SCAN+rVV10": [-53.5, -42.0, -34.0], "range": [4.6, 3.8, 3.2]}}, "outward": {"no_single_barrier_or_rate": "In rev-vdW-DF2 on the structures' mesh, the route passes a minimum 1.34 eV under this state, at a depth of 2.7 Å, from which it has to climb 2.77 eV. That minimum would hold the atom, and the top's height wouldn't give the time that this way takes.", "top_over_this_state_eV": {"rev-vdW-DF2": 1.55, "RPBE": 1.32, "BEEF-vdW": 1.35, "r²SCAN+rVV10": 1.67, "range": "0.35 eV, 24% of their mean size"}}, "top_in_rev-vdW-DF2": {"depth_Å": 1.08, "height_over_the_clean_face's_outermost_atoms_Å": -0.65, "nearest_neighbours_Å": {"Si": [2.49, 2.83, 2.84], "Sc": [2.57, 2.58, 2.82, 2.82]}, "bader_charge_e": -0.94, "largest_move_of_a_film_atom_Å": 1.97, "strain_energy_of_the_film_without_its_guests_on_the_structures_mesh_eV": 4.35, "wavenumbers_cm-1": "164 224", "it_and_its_neighbours_Å": "Cl 0.00 0.00 -0.65; Si 0.00 -1.66 1.20; Sc -2.00 1.38 0.21; Sc 2.00 1.38 0.21; Sc -1.97 -0.55 -2.59; Sc 1.97 -0.55 -2.59; Si 0.00 -2.43 -2.11; Si 0.00 2.81 -1.08"}, "minima_on_its_two_sides_in_rev-vdW-DF2": {"outer": {"is": "with one of the film's atoms moved by over 1.5 Å", "depth_Å": -2.08, "eV_against_the_top_on_the_structures_mesh": -4.54}, "inner": {"is": "with one of the film's atoms moved by over 1.5 Å", "depth_Å": 2.74, "eV_against_the_top_on_the_structures_mesh": -2.77}}}}, "doubts": ["Some of these results are doubtful; see the notes after them."], "notes_on_the_results": {"doubts": ["The deep state isn't the lowest that was found. A structure with one of the film's atoms moved by over 1.5 Å lies 1.34 eV lower, in rev-vdW-DF2 on the structures' mesh, and such structures weren't sought for themselves."]}, "run_times": ["rev-vdW-DF2 single points on a crystal at several volumes in VASP (4 atoms): 665 s on 16 vCPUs (AMD EPYC).", "RPBE single points on a crystal at several volumes in VASP (4 atoms): 237 s on 16 vCPUs (AMD EPYC).", "BEEF-vdW single points on a crystal at several volumes in VASP (4 atoms): 801 s on 16 vCPUs (Intel Xeon).", "r²SCAN+rVV10 single points on a crystal at several volumes in VASP (4 atoms): 716 s on 16 vCPUs (Intel Xeon).", "a search with the learned potential PET-MAD, 5 runs (48 to 49 atoms): 2 to 1,803 s each on 16 vCPUs (AMD EPYC, Intel Xeon).", "rev-vdW-DF2 relaxation of a slab in VASP, with the learned potential PET-MAD choosing the steps, 12 runs (48 to 49 atoms): 385 to 2,370 s each on 16 vCPUs (AMD EPYC, Intel Xeon).", "rev-vdW-DF2 single point on a slab in VASP, with Bader's charges by critic2, 5 runs (48 to 49 atoms): 404 to 659 s each on 16 vCPUs (AMD EPYC, Intel Xeon).", "RPBE, BEEF-vdW and r²SCAN+rVV10 single points on a slab in VASP, 4 runs (48 to 49 atoms): 854 to 1,675 s each on 16 vCPUs (AMD EPYC, Intel Xeon).", "rev-vdW-DF2 test for spin in VASP (48 atoms): 1,075 s on 16 vCPUs (Intel Xeon).", "rev-vdW-DF2 test for spin, force constants of a guest, and single point without it in VASP, 3 runs (49 atoms): 1,546 to 5,158 s each on 16 vCPUs (AMD EPYC).", "rev-vdW-DF2 search for a saddle in VASP, with the learned potential PET-MAD choosing the steps, 3 runs (49 atoms): 853 to 1,682 s each on 16 vCPUs (AMD EPYC).", "rev-vdW-DF2 band between two minima in VASP, with the learned potential PET-MAD choosing the steps (49 atoms): 1,374 s on 32 vCPUs (Intel Xeon).", "rev-vdW-DF2 relaxations from a saddle's two sides in VASP, with the learned potential PET-MAD choosing the steps (49 atoms): 5,665 s on 16 vCPUs (AMD EPYC).", "rev-vdW-DF2 relaxation of a molecule, and its single points in four functionals, in VASP, 2 runs (2 atoms): 132 to 182 s each on 16 vCPUs (AMD EPYC)."]}